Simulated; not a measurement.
{"material": "GaAs₀.₃₇₅P₀.₂₅Sb₀.₃₇₅/Ge on Ge(110)", "family": "junctions between semiconductors of different families", "design": {"substrate": "Ge", "face": "110", "first": "GaAs0.375P0.25Sb0.375", "second": "Ge"}, "junction": "GaAs₀.₃₇₅P₀.₂₅Sb₀.₃₇₅/Ge on Ge(110)", "substrate": "Ge", "face": "110", "method": "VASP. Each layer is strained to the substrate's lattice and relaxed in r²SCAN+rVV10. Its band edges are HSE06's, plus the shift that spin–orbit coupling gives the valence edge in r²SCAN. A superlattice of the two, relaxed in r²SCAN, lines them up. An alloy's conduction edge is the centre of its lowest unfolded valley. Its valence edge comes from the centre of its cell's three top levels, split again by the standard three-band formula, with its parents' calculated splitting under this strain and the cell's own strength of spin–orbit coupling.", "check_against_measurements": {"summary": "Against 14 measured junctions between families, the barrier for holes missed by 0.38 eV on average and by up to 0.75. Ten have germanium or its tin alloy as one side, six of them from one laboratory, and all ten steps came out too large in size. Only two join a III–V to a II–VI, and both came out about 0.2 eV too small. The other two, with silicon and copper chloride, came out 0.6 eV too small, and silicon-rich layers were left out of these rules after that was seen. Ten were measured on (001), where the offset depends on the interface's make-up, and all were calculated on (110). Barriers for electrons missed by 0.34 on average, their changes were no better than predicting none, and the gaps weren't scored.", "properties": {"barrier for holes": {"bar": "missed, with values 0.38 eV off on average against a bar of 0.34, though its error in a change is 0.17 where predicting no change has 0.49", "least_change_taken_as_resolved": "0.65 eV"}}, "failed": {"barrier for electrons": "an error in a change of 0.34 eV, against a bar of 0.17 and 0.33 for predicting no change"}}, "limits": "The atoms are at rest and the interfaces abrupt. Each layer is taken as coherent and uniform, whether or not it could be grown so. This method's gaps are mostly too small, by up to about 0.3 eV in cubic III–V compounds, 0.5 in cubic II–VI ones and 0.9 in ZnO, so it can close a narrow gap that is really open. Real interfaces between families mix and dope each other, which is left out. Against the centre of the top levels in cells of 256 atoms, in r²SCAN without spin–orbit coupling, an alloy's valence edge was mostly within 0.04 eV, but up to 0.12 too low in alloys of very unlike anions, whose highest, partly localised level lay up to 0.18 above it. The small cell also mixes the valleys, so the conduction edge can lie 0.3 eV above the cell's lowest level, and is then uncertain by about 0.1.", "definition": "A barrier is the step in energy that a carrier meets in passing from the first layer into the second, as the mean of the superlattice's two interfaces. For electrons it is the second layer's conduction edge less the first's, and for holes the first layer's valence edge less the second's.", "barriers_eV": {"HSE06": {"electrons": -0.183, "holes": -0.198}, "HSE06 with spin–orbit coupling": {"electrons": -0.183, "holes": -0.173}}, "alignment_as_calculated": "of type I, with both carriers in the second layer, though its smaller barrier is near enough to zero for the method's error to change the type", "first_layer": {"material": "GaAs0.375P0.25Sb0.375", "cell": "one special quasirandom structure of 32 atoms", "unstrained_a_by_Vegards_law_A": 5.769, "mean_strain_in_plane_percent": -2.06, "strain_along_growth_axis_percent": 1.22, "mean_tensile_stress_in_plane_GPa": -3.3, "mean_bond_lengths_A": {"Ga–As": 2.445, "Ga–P": 2.376, "Ga–Sb": 2.577}, "band_gap_eV": {"HSE06": 1.192, "HSE06 with spin–orbit coupling": 1.072}, "HSE06_valleys_above_conduction_edge_eV": {"L": [0.38, 0.38, 0.0, 0.01], "X": [0.44, 0.43, 0.03], "Δ": [0.37, 0.37, 0.05], "Γ": [0.08]}, "splitting_of_top_two_valence_bands_from_its_parents_under_this_strain_eV": 0.139, "small_cells_own_highest_level_above_the_valence_edge_eV": -0.022, "structure_before_relaxing": {"cell_A": [[7.99, 0.0, 0.0], [0.0, 11.3, 0.0], [0.0, 0.0, 8.261]], "symbols": ["Ga", "As", "Ga", "P", "Ga", "Sb", "Ga", "P", "Ga", "As", "Ga", "P", "Ga", "P", "Ga", "As", "Ga", "Sb", "Ga", "Sb", "Ga", "Sb", "Ga", "Sb", "Ga", "As", "Ga", "As", "Ga", "Sb", "Ga", "As"], "positions_A": [[0.0, 0.0, 1.033], [0.0, 1.412, 3.098], [1.998, 2.825, 3.098], [1.998, 4.238, 1.033], [0.0, 0.0, 5.163], [0.0, 1.412, 7.229], [1.998, 2.825, 7.229], [1.998, 4.238, 5.163], [0.0, 5.65, 1.033], [0.0, 7.062, 3.098], [1.998, 8.475, 3.098], [1.998, 9.888, 1.033], [0.0, 5.65, 5.163], [0.0, 7.062, 7.229], [1.998, 8.475, 7.229], [1.998, 9.888, 5.163], [3.995, 0.0, 1.033], [3.995, 1.412, 3.098], [5.993, 2.825, 3.098], [5.993, 4.238, 1.033], [3.995, 0.0, 5.163], [3.995, 1.412, 7.229], [5.993, 2.825, 7.229], [5.993, 4.238, 5.163], [3.995, 5.65, 1.033], [3.995, 7.062, 3.098], [5.993, 8.475, 3.098], [5.993, 9.888, 1.033], [3.995, 5.65, 5.163], [3.995, 7.062, 7.229], [5.993, 8.475, 7.229], [5.993, 9.888, 5.163]]}, "structure_after_relaxing": {"cell_A": [[7.99, 0.0, 0.0], [0.0, 11.3, 0.0], [0.0, 0.0, 8.258]], "symbols": ["Ga", "As", "Ga", "P", "Ga", "Sb", "Ga", "P", "Ga", "As", "Ga", "P", "Ga", "P", "Ga", "As", "Ga", "Sb", "Ga", "Sb", "Ga", "Sb", "Ga", "Sb", "Ga", "As", "Ga", "As", "Ga", "Sb", "Ga", "As"], "positions_A": [[0.07, -0.087, 1.129], [0.09, 1.355, 3.088], [1.9, 2.989, 3.097], [1.942, 4.303, 1.054], [0.039, -0.053, 5.061], [0.056, 1.369, 7.231], [1.983, 3.083, 7.224], [1.94, 4.305, 5.137], [0.119, 5.789, 0.983], [0.045, 7.077, 3.09], [1.979, 8.516, 3.048], [1.956, 9.809, 1.057], [0.124, 5.8, 5.211], [0.071, 7.097, 7.235], [1.88, 8.57, 7.28], [1.965, 9.794, 5.143], [3.926, -0.203, 1.032], [3.946, 1.364, 3.09], [6.124, 2.716, 3.092], [6.019, 4.283, 1.066], [3.979, -0.171, 5.164], [3.913, 1.358, 7.234], [5.976, 2.827, 7.231], [6.015, 4.286, 5.128], [3.846, 5.653, 1.143], [3.94, 7.1, 3.086], [6.004, 8.423, 3.093], [6.033, 9.814, 1.053], [3.836, 5.67, 5.047], [3.971, 7.075, 7.232], [6.156, 8.477, 7.228], [6.043, 9.811, 5.139]]}}, "second_layer": {"material": "Ge", "cell": "four atoms", "unstrained_a_by_Vegards_law_A": 5.65, "mean_strain_in_plane_percent": 0.0, "strain_along_growth_axis_percent": -0.0, "mean_tensile_stress_in_plane_GPa": -0.1, "mean_bond_lengths_A": {"Ge–Ge": 2.447}, "band_gap_eV": {"HSE06": 0.812, "HSE06 with spin–orbit coupling": 0.716}, "HSE06_valleys_above_conduction_edge_eV": {"L": [-0.0, -0.0, 0.0, 0.0], "Γ": [0.09], "Δ": [0.24, 0.24, 0.24], "X": [0.44, 0.44, 0.44]}, "r2SCAN_splitting_of_top_two_valence_bands_eV": 0.0, "structure_before_relaxing": {"cell_A": [[3.995, 0.0, 0.0], [0.0, 5.65, 0.0], [0.0, 0.0, 3.995]], "symbols": ["Ge", "Ge", "Ge", "Ge"], "positions_A": [[0.0, 0.0, 0.999], [0.0, 1.412, 2.996], [1.998, 2.825, 2.996], [1.998, 4.238, 0.999]]}, "structure_after_relaxing": {"cell_A": [[3.995, 0.0, 0.0], [0.0, 5.65, 0.0], [0.0, 0.0, 3.995]], "symbols": ["Ge", "Ge", "Ge", "Ge"], "positions_A": [[0.0, 0.0, 0.999], [0.0, 1.412, 2.996], [1.998, 2.825, 2.996], [1.998, 4.238, 0.999]]}}, "superlattice_before_relaxing": {"cell_A": [[7.99, 0.0, 0.0], [0.0, 11.3, 0.0], [0.0, 0.0, 32.496]], "symbols": ["Ga", "As", "Ga", "P", "Ga", "Sb", "Ga", "P", "Ga", "As", "Ga", "P", "Ga", "P", "Ga", "As", "Ga", "Sb", "Ga", "Sb", "Ga", "Sb", "Ga", "Sb", "Ga", "As", "Ga", "As", "Ga", "Sb", "Ga", "As", "Ga", "As", "Ga", "P", "Ga", "Sb", "Ga", "P", "Ga", "As", "Ga", "P", "Ga", "P", "Ga", "As", "Ga", "Sb", "Ga", "Sb", "Ga", "Sb", "Ga", "Sb", "Ga", "As", "Ga", "As", "Ga", "Sb", "Ga", "As", "Ge", "Ge", "Ge", "Ge", "Ge", "Ge", "Ge", "Ge", "Ge", "Ge", "Ge", "Ge", "Ge", "Ge", "Ge", "Ge", "Ge", "Ge", "Ge", "Ge", "Ge", "Ge", "Ge", "Ge", "Ge", "Ge", "Ge", "Ge", "Ge", "Ge", "Ge", "Ge", "Ge", "Ge", "Ge", "Ge", "Ge", "Ge", "Ge", "Ge", "Ge", "Ge", "Ge", "Ge", "Ge", "Ge", "Ge", "Ge", "Ge", "Ge", "Ge", "Ge", "Ge", "Ge", "Ge", "Ge", "Ge", "Ge", "Ge", "Ge", "Ge", "Ge", "Ge", "Ge"], "positions_A": [[0.07, 11.213, 1.129], [0.09, 1.355, 3.088], [1.9, 2.989, 3.097], [1.942, 4.303, 1.054], [0.039, 11.247, 5.061], [0.056, 1.369, 7.231], [1.983, 3.083, 7.224], [1.94, 4.305, 5.137], [0.119, 5.789, 0.983], [0.045, 7.077, 3.09], [1.979, 8.516, 3.048], [1.956, 9.809, 1.057], [0.124, 5.8, 5.211], [0.071, 7.097, 7.235], [1.88, 8.57, 7.28], [1.965, 9.794, 5.143], [3.926, 11.097, 1.032], [3.946, 1.364, 3.09], [6.124, 2.716, 3.092], [6.019, 4.283, 1.066], [3.979, 11.129, 5.164], [3.913, 1.358, 7.234], [5.976, 2.827, 7.231], [6.015, 4.286, 5.128], [3.846, 5.653, 1.143], [3.94, 7.1, 3.086], [6.004, 8.423, 3.093], [6.033, 9.814, 1.053], [3.836, 5.67, 5.047], [3.971, 7.075, 7.232], [6.156, 8.477, 7.228], [6.043, 9.811, 5.139], [0.07, 11.213, 9.387], [0.09, 1.355, 11.346], [1.9, 2.989, 11.354], [1.942, 4.303, 9.312], [0.039, 11.247, 13.319], [0.056, 1.369, 15.488], [1.983, 3.083, 15.482], [1.94, 4.305, 13.395], [0.119, 5.789, 9.241], [0.045, 7.077, 11.347], [1.979, 8.516, 11.306], [1.956, 9.809, 9.314], [0.124, 5.8, 13.468], [0.071, 7.097, 15.492], [1.88, 8.57, 15.538], [1.965, 9.794, 13.4], [3.926, 11.097, 9.29], [3.946, 1.364, 11.348], [6.124, 2.716, 11.349], [6.019, 4.283, 9.324], [3.979, 11.129, 13.422], [3.913, 1.358, 15.491], [5.976, 2.827, 15.489], [6.015, 4.286, 13.386], [3.846, 5.653, 9.401], [3.94, 7.1, 11.344], [6.004, 8.423, 11.351], [6.033, 9.814, 9.311], [3.836, 5.67, 13.304], [3.971, 7.075, 15.489], [6.156, 8.477, 15.486], [6.043, 9.811, 13.397], [7.99, 0.0, 17.514], [7.99, 1.412, 19.512], [1.998, 2.825, 19.512], [1.998, 4.238, 17.514], [7.99, 0.0, 21.509], [7.99, 1.412, 23.507], [1.998, 2.825, 23.507], [1.998, 4.238, 21.509], [7.99, 0.0, 25.505], [7.99, 1.412, 27.502], [1.998, 2.825, 27.502], [1.998, 4.238, 25.505], [7.99, 0.0, 29.5], [7.99, 1.412, 31.497], [1.998, 2.825, 31.497], [1.998, 4.238, 29.5], [7.99, 5.65, 17.514], [7.99, 7.062, 19.512], [1.998, 8.475, 19.512], [1.998, 9.888, 17.514], [7.99, 5.65, 21.509], [7.99, 7.062, 23.507], [1.998, 8.475, 23.507], [1.998, 9.888, 21.509], [7.99, 5.65, 25.505], [7.99, 7.062, 27.502], [1.998, 8.475, 27.502], [1.998, 9.888, 25.505], [7.99, 5.65, 29.5], [7.99, 7.062, 31.497], [1.998, 8.475, 31.497], [1.998, 9.888, 29.5], [3.995, 0.0, 17.514], [3.995, 1.412, 19.512], [5.993, 2.825, 19.512], [5.993, 4.238, 17.514], [3.995, 0.0, 21.509], [3.995, 1.412, 23.507], [5.993, 2.825, 23.507], [5.993, 4.238, 21.509], [3.995, 0.0, 25.505], [3.995, 1.412, 27.502], [5.993, 2.825, 27.502], [5.993, 4.238, 25.505], [3.995, 0.0, 29.5], [3.995, 1.412, 31.497], [5.993, 2.825, 31.497], [5.993, 4.238, 29.5], [3.995, 5.65, 17.514], [3.995, 7.062, 19.512], [5.993, 8.475, 19.512], [5.993, 9.888, 17.514], [3.995, 5.65, 21.509], [3.995, 7.062, 23.507], [5.993, 8.475, 23.507], [5.993, 9.888, 21.509], [3.995, 5.65, 25.505], [3.995, 7.062, 27.502], [5.993, 8.475, 27.502], [5.993, 9.888, 25.505], [3.995, 5.65, 29.5], [3.995, 7.062, 31.497], [5.993, 8.475, 31.497], [5.993, 9.888, 29.5]]}, "superlattice_after_relaxing": {"cell_A": [[7.99, 0.0, 0.0], [0.0, 11.3, 0.0], [0.0, 0.0, 32.496]], "symbols": ["Ga", "As", "Ga", "P", "Ga", "Sb", "Ga", "P", "Ga", "As", "Ga", "P", "Ga", "P", "Ga", "As", "Ga", "Sb", "Ga", "Sb", "Ga", "Sb", "Ga", "Sb", "Ga", "As", "Ga", "As", "Ga", "Sb", "Ga", "As", "Ga", "As", "Ga", "P", "Ga", "Sb", "Ga", "P", "Ga", "As", "Ga", "P", "Ga", "P", "Ga", "As", "Ga", "Sb", "Ga", "Sb", "Ga", "Sb", "Ga", "Sb", "Ga", "As", "Ga", "As", "Ga", "Sb", "Ga", "As", "Ge", "Ge", "Ge", "Ge", "Ge", "Ge", "Ge", "Ge", "Ge", "Ge", "Ge", "Ge", "Ge", "Ge", "Ge", "Ge", "Ge", "Ge", "Ge", "Ge", "Ge", "Ge", "Ge", "Ge", "Ge", "Ge", "Ge", "Ge", "Ge", "Ge", "Ge", "Ge", "Ge", "Ge", "Ge", "Ge", "Ge", "Ge", "Ge", "Ge", "Ge", "Ge", "Ge", "Ge", "Ge", "Ge", "Ge", "Ge", "Ge", "Ge", "Ge", "Ge", "Ge", "Ge", "Ge", "Ge", "Ge", "Ge", "Ge", "Ge", "Ge", "Ge", "Ge", "Ge"], "positions_A": [[0.06, 11.227, 0.99], [0.093, 1.274, 3.041], [1.909, 2.907, 3.131], [1.972, 4.205, 1.105], [0.036, 11.177, 5.024], [0.055, 1.304, 7.194], [1.985, 3.014, 7.195], [1.938, 4.248, 5.134], [0.136, 5.683, 1.038], [0.052, 7.014, 3.101], [1.987, 8.469, 3.002], [1.985, 9.816, 1.013], [0.127, 5.749, 5.214], [0.067, 7.029, 7.233], [1.88, 8.495, 7.251], [1.96, 9.72, 5.113], [3.933, 11.163, 0.912], [3.938, 1.281, 3.083], [6.114, 2.625, 3.061], [5.998, 4.212, 1.037], [3.979, 11.043, 5.148], [3.916, 1.292, 7.209], [5.977, 2.768, 7.195], [6.021, 4.227, 5.084], [3.839, 5.652, 1.024], [3.935, 7.023, 3.038], [5.997, 8.352, 3.083], [6.001, 9.822, 1.091], [3.835, 5.606, 5.012], [3.972, 7.003, 7.201], [6.154, 8.407, 7.205], [6.046, 9.736, 5.124], [0.066, 11.147, 9.351], [0.092, 1.279, 11.319], [1.897, 2.917, 11.284], [1.942, 4.232, 9.265], [0.023, 11.17, 13.299], [0.024, 1.372, 15.434], [1.996, 3.039, 15.349], [1.935, 4.239, 13.287], [0.117, 5.715, 9.226], [0.048, 7.017, 11.316], [1.979, 8.462, 11.264], [1.956, 9.748, 9.275], [0.114, 5.727, 13.423], [0.032, 7.031, 15.45], [1.86, 8.509, 15.513], [1.959, 9.719, 13.37], [3.926, 11.037, 9.273], [3.937, 1.287, 11.349], [6.12, 2.632, 11.342], [6.017, 4.203, 9.31], [3.989, 11.041, 13.428], [3.962, 1.357, 15.453], [5.984, 2.908, 15.607], [6.017, 4.205, 13.382], [3.846, 5.581, 9.37], [3.937, 7.035, 11.309], [6.003, 8.35, 11.29], [6.03, 9.752, 9.271], [3.842, 5.585, 13.258], [3.986, 7.038, 15.426], [6.153, 8.481, 15.447], [6.043, 9.729, 13.323], [8.001, -0.002, 17.66], [7.991, 1.5, 19.569], [1.992, 2.905, 19.475], [1.987, 4.307, 17.44], [7.997, 0.073, 21.551], [7.995, 1.48, 23.547], [1.999, 2.898, 23.536], [2.006, 4.296, 21.51], [7.994, 0.066, 25.54], [7.984, 1.486, 27.528], [1.996, 2.895, 27.562], [1.996, 4.312, 25.548], [8.001, 0.073, 29.52], [8.012, 1.409, 31.557], [1.992, 2.876, 31.597], [1.998, 4.312, 29.583], [7.999, 5.752, 17.481], [7.989, 7.144, 19.512], [1.997, 8.533, 19.555], [1.971, 9.88, 17.529], [7.992, 5.702, 21.502], [7.995, 7.132, 23.503], [2.0, 8.55, 23.536], [2.004, 9.964, 21.538], [7.99, 5.728, 25.516], [7.983, 7.119, 27.533], [1.995, 8.522, 27.546], [1.996, 9.945, 25.548], [7.988, 5.718, 29.546], [8.021, 7.104, 31.566], [1.991, 8.545, 31.509], [1.998, 9.969, 29.518], [3.988, -0.057, 17.631], [4.003, 1.491, 19.524], [6.006, 2.913, 19.546], [6.016, 4.311, 17.546], [3.995, 0.088, 21.531], [3.994, 1.481, 23.536], [5.995, 2.887, 23.541], [5.991, 4.298, 21.55], [3.993, 0.061, 25.523], [3.999, 1.489, 27.503], [5.993, 2.907, 27.507], [5.996, 4.315, 25.518], [3.98, 0.082, 29.489], [3.964, 1.4, 31.531], [5.987, 2.752, 31.398], [5.986, 4.301, 29.511], [3.999, 5.656, 17.64], [4.002, 7.144, 19.568], [5.998, 8.553, 19.527], [6.025, 9.881, 17.469], [3.999, 5.716, 21.549], [3.994, 7.135, 23.541], [5.995, 8.547, 23.531], [5.992, 9.969, 21.529], [3.997, 5.722, 25.535], [3.999, 7.123, 27.538], [5.992, 8.546, 27.561], [5.995, 9.951, 25.545], [3.992, 5.729, 29.547], [3.958, 7.098, 31.573], [5.993, 8.469, 31.54], [5.987, 9.964, 29.572]]}, "run_times": ["r²SCAN+rVV10 relaxation of a strained layer in VASP, 2 runs (4 to 32 atoms): 65 to 1,724 s each on 16 vCPUs (AMD EPYC, Intel Xeon).", "r²SCAN and HSE06 levels of a strained layer in VASP, 2 runs (4 to 32 atoms): 246 to 2,492 s each on 16 vCPUs (AMD EPYC, Intel Xeon).", "r²SCAN levels of a strained layer, without and with spin–orbit coupling, in VASP, 2 runs (4 to 32 atoms): 62 to 956 s each on 16 vCPUs (AMD EPYC, Intel Xeon).", "r²SCAN relaxation of the superlattice in VASP (128 atoms): 2,762 s on 60 vCPUs (Intel Xeon)."]}